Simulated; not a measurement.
{"formula": "Sc3RhIn2GaGe2", "space_group": "Amm2", "property": "plasma frequency and Fermi velocity", "method": {"name": "r²SCAN", "program": "The DFT code and BoltzTraP2 26.3.1", "known_error": "In our tests on 28 metals, its plasma frequencies missed the measured ones by 13% in the median and were mostly too high, most of all in the magnets Fe and FeSn, at 1.7 and 2.6 times the measured."}, "notes": ["BoltzTraP2 interpolated the bands from 522 irreducible k-points. The sums over the Fermi surface are at 300 K, without spin–orbit coupling. The plasma frequency is Drude's, unscreened. All electrons are taken to have one mean free path λ, which isn't calculated. Correlations that make electrons heavier are left out."], "values": {"plasma_frequency_eV": 2.67, "rms_fermi_velocity_1e5_m_per_s": 4.1, "resistivity_times_mean_free_path_1e-16_ohm_m2": 29.4, "lowest_plasma_frequency_eV": 2.65, "highest_plasma_frequency_eV": 2.69, "resistivity_times_mean_free_path_along_best_axis_1e-16_ohm_m2": 24.8, "resistivity_times_mean_free_path_along_worst_axis_1e-16_ohm_m2": 33.0}, "structure": {"cell": {"a": 4.085, "b": 12.1, "c": 6.895}, "sites": [["Sc", "2a", 0, 0, 0], ["Sc", "4d", 0, 0.2017, 0.3769], ["Rh", "2a", 0, 0, 0.5592], ["In", "4e", 0.5, 0.1238, 0.7038], ["Ga", "2b", 0.5, 0, 0.3363], ["Ge", "4e", 0.5, 0.1617, 0.0887]], "relaxed_in": "r²SCAN", "starting_structure": "a calculated one from the Open Quantum Materials Database"}, "ground_state": {"method": "r²SCAN", "program": "dft", "energy_above_hull_meV_per_atom": 30, "magnetic_order": "none"}, "notes_on_the_results": {"notes": ["The plasma frequency is 2.69 eV along a, 2.66 along c and 2.65 along b, with a root mean square of 2.67. On their own k-mesh, these sums have 0.31 states per eV and atom at the Fermi level.", "The resistivity times λ is 24.8 × 10⁻¹⁶ Ω m² along a, 32.0 along c and 33.0 along b, with a harmonic mean of 29.4."]}, "run_times": {"this_property": ["r²SCAN single point with band energies (9 atoms, 288 k-points, bands at 92 k-points): 30 s on 4 vCPUs (AMD EPYC).", "r²SCAN single point with band energies, 4 runs (9 atoms, 288 k-points): from 15 s (bands at 207 k-points) to 25 s (bands at 320 k-points) on 16 vCPUs (AMD EPYC), summing to 86 s.", "BoltzTraP2, band interpolation and Boltzmann transport, 3 runs (9 atoms, 6 bands): from 3 s (92 irreducible k-points) to 5 s (522 irreducible k-points) on 4 vCPUs (AMD EPYC), summing to 11 s.", "Together these used 26 vCPU-minutes."]}}